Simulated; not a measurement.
{"formula": "Hf(HPO4)2·H2O", "space_group": "P2_1/c", "property": "point defect", "of": {"defect": "O vacancy", "site": ["O", "4e", 0.2719, 0.722, 0.7658]}, "method": {"name": "r²SCAN+rVV10 supercell at one k-point, searched from several starting structures in PBEsol, corrected for its size, and set against HSE06's band edges", "program": "VASP 6.6.1, with our DFT code for the band edges and the permittivity, and pydefect 0.10.1 for the correction", "known_error": "Seven anion vacancies' levels were 0.6 eV from measured ones on average; formation energies were 0.5 eV off for Schottky and Frenkel pairs, nearly all in halides, and a like calculation of neutral oxygen vacancies was 0.8 eV off."}, "notes": ["H₂ and O₂ are taken as no richer than at 1000 K and 1 bar, and all else is at 0 K.", "The remaining notes are on the crystal's structure and ground state.", "The gap in r²SCAN+rVV10 is typically 20 to 30% too narrow, by our tests."], "caution": "Some of these results are doubtful; see the notes after them.", "structure": {"cell": {"a": 8.872, "b": 5.125, "c": 16.065, "beta": 111.76}, "sites": [["Hf", "4e", 0.2412, 0.2498, 0.4892], ["H", "4e", 0.16, 0.1012, 0.2437], ["H", "4e", 0.2073, 0.6189, 0.2508], ["H", "4e", 0.3251, 0.77, 0.3305], ["H", "4e", 0.4286, 0.7416, 0.7302], ["P", "4e", -0.0057, 0.7502, 0.3845], ["P", "4e", 0.4779, 0.757, 0.6074], ["O", "4e", 0.0476, 0.0296, 0.9112], ["O", "4e", 0.0933, 0.2416, 0.7207], ["O", "4e", 0.1243, 0.1554, 0.5737], ["O", "4e", 0.138, 0.5642, 0.9068], ["O", "4e", 0.2719, 0.722, 0.7658], ["O", "4e", 0.3336, 0.5785, 0.5622], ["O", "4e", 0.3704, 0.1668, 0.908], ["O", "4e", 0.437, 0.0377, 0.5737], ["O", "4e", 0.4769, 0.2459, 0.7893]], "relaxed_in": "r²SCAN+rVV10", "starting_structure": "a calculated one from the Materials Project"}, "values": {"host_band_gap_eV": 7.67, "stable_charges": [0], "further_charges_may_be_stable": true, "transition_levels": [], "formation_energy_with_fermi_level_at_valence_band_top_eV": {"0": 1.58}, "formation_energy_with_fermi_level_in_mid_gap_eV": 1.58, "growth_for_these_energies": {"favours_the_defect": "most", "chemical_potentials_from_elements_at_0_K_eV": {"O": -1.87}, "in_equilibrium_with": ["H₂ gas at 1000 K and 1 bar", "solid HfP₂O₇ from the Materials Project"]}, "opposite_growth": {"chemical_potentials_from_elements_at_0_K_eV": {"O": -1.1}, "in_equilibrium_with": ["O₂ gas at 1000 K and 1 bar"], "adds_to_formation_energy_eV": 0.77}}, "ground_state": {"method": "r²SCAN+rVV10", "program": "our DFT code", "energy_above_hull_meV_per_atom": 0, "magnetic_order": "none"}, "notes_on_the_results": {"notes": ["From another starting structure this defect rearranged the whole cell, so a lower form exists, its energies are upper limits, and its levels may be wrong.", "Charges from +2 to 0 were calculated, in a supercell of 128 atoms whose images lie 10.2 Å apart. There, at one mean-value k-point, away from Γ, VASP relaxed eight defect structures with PBEsol, and then, with r²SCAN+rVV10, the best at each charge that the defect held. A relaxation stops, often at its first step in the second functional, once it is predicted to gain under 4 meV more in the first or 8 meV in the second, and that gain is counted. One that runs out of steps may have up to 50 meV left. The size correction (after Kumagai and Oba) uses a static permittivity of 5.3 to 7.5 by axis. Of the nine sites that O has, only three were calculated.", "Aligned by the mean electrostatic potential, HSE06's valence-band top lies 0.85 eV below r²SCAN+rVV10's, and its conduction-band bottom 0.52 eV above r²SCAN+rVV10's, whose gap is 6.31 eV with the supercell's settings. These values leave out spin–orbit coupling, which narrows the ground state's gap by 0.05 eV. Unless it is said below, a deep level stays put while those edges move, so its depth changes by that edge's shift.", "The defect is neutral at every Fermi level, with no level in the gap.", "At a charge of 0, its 2 nearest H (at first 0.97 Å away) move by 0.4 to 0.8 Å inwards.", "It didn't settle on every site, so a lower one may have been missed. No run was made at a negative charge, since the search stops where PBEsol shows no level of the defect's own for more electrons, so such a state isn't ruled out.", "HSE06 often makes so wide a gap too narrow, by a few tenths of an eV or, in the widest, by over 2 eV, so levels may lie further from one edge or both than is given, and one just inside the true gap may be missed. The edges' error also passes into the formation energies of charged states, and of those with a shallow or localised carrier."]}, "run_times": {"this_property": ["Our DFT code, r²SCAN single point, 2 runs (64 atoms): 12 s (18 k-points) and 21 s (60 k-points) on 16 vCPUs (AMD EPYC).", "Our DFT code, r²SCAN single point with band energies, 3 runs (64 atoms): from 10 s (30 k-points, bands at 4 k-points) to 25 s (18 k-points, bands at 21 k-points) on 16 vCPUs (AMD EPYC), summing to 55 s.", "Our DFT code, HSE06 single point with band energies (64 atoms, 8 k-points, bands at 1 k-point): 4.8 min on 16 vCPUs (AMD EPYC).", "Our DFT code, r²SCAN DFPT Γ-point phonons, permittivity and Born charges with their ground state (64 atoms, 18 k-points): 85 min on 16 vCPUs (AMD EPYC).", "pydefect, finite-size charge corrections, 3 runs: 3 s each on 4 vCPUs (AMD EPYC), summing to 9 s.", "Its runs, timed or not, include those on the perfect crystal, and any on an element, but not those behind its hull of competing phases."]}}